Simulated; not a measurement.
{"formula": "FePd2", "space_group": "I4/mmm", "property": "surface energy and work function", "of": {"face": "(1 0 3)", "termination": "FePd2, with FePd2 at 2.22 Å beneath it as cut"}, "method": {"name": "r²SCAN on a slab", "program": "dft", "known_error": "In our r²SCAN tests on four faces of Fe and Ni, work functions were 0.25 to 1.0 eV too low, and Fe's mean surface energy matched measurement; other magnets' are untested."}, "notes": ["The slab was started in the crystal's magnetic order, and no other was tried at the face.", "The surface stress is rough: in our test on one face of a metal, it went from 0.8 to 1.9 N/m with the mesh and the thickness.", "The moments are sizes, for each element's outermost atoms, however deep those lie. Each is within a sphere whose radius is about 0.4 of its atom's shortest bond, so a change in that bond at the face changes the value by that alone.", "The slab is bare and stoichiometric. A learned potential (PET-OMat) chose its cut and starting positions, from which r²SCAN relaxed it. A reconstruction may have been missed, and no other thickness was tried.", "The remaining notes are on the crystal's structure and ground state.", "r²SCAN can give a metal moments that are too large, or that the real one lacks, and can choose the wrong order."], "structure": {"cell": {"a": 2.745, "c": 11.269}, "sites": [["Fe", "2a", 0, 0, 0], ["Pd", "4e", 0, 0, 0.3418]], "relaxed_in": "r²SCAN", "starting_structure": "a calculated one from the Alexandria database", "slab": {"atoms": 15, "thickness_A": 11.1, "surface_cell": {"a": 2.74, "b": 7.11, "gamma": 101.1}}}, "values": {"surface_energy_J_per_m2": 1.63, "work_function_eV": 4.71, "tensile_surface_stress_averaged_over_directions_N_per_m": 1.7, "outer_atoms_move_out_from_slab_middle_A": {"Pd": {"least": -0.04, "greatest": 0.07}, "Fe": -0.13}, "moment_within_spheres_of_topmost_atoms_μB": {"Pd": 0.26, "Fe": 3.37}, "their_moment_within_spheres_in_the_crystal_μB": {"Pd": 0.33, "Fe": 3.35}}, "ground_state": {"method": "r²SCAN", "program": "dft", "energy_above_hull_meV_per_atom": 0, "magnetic_order": "ferromagnetic"}, "notes_on_the_results": {"notes": ["The cut breaks 20.9 Fe–Pd (2.64 Å), 20.9 Pd–Pd (2.74 to 2.84 Å) and 5.2 Fe–Fe (2.74 Å) bonds per nm², for the two new faces together."]}, "run_times": {"this_property": ["The learned potential PET-OMat, first guess at the structure, which DFT may not use (3 atoms): 9 s on 4 vCPUs (AMD EPYC).", "The learned potential PET-OMat, screening and relaxations of candidate slabs, 3 runs (at most 96 atoms): from 29 s (1 face) to 84 s (13 faces) on 16 vCPUs, summing to 2.5 min.", "r²SCAN relaxation in a fixed cell, 4 runs (spin-polarised, cell with vacuum): from 15 s (9 atoms, 196 k-points, 4 steps) to 1.9 min (24 atoms, 56 k-points, 6 steps) on 16 vCPUs, summing to 4.3 min.", "r²SCAN single point, 4 runs (spin-polarised): from 46 s (9 atoms, 400 k-points, cell with vacuum) to 1.7 min (3 atoms, 4,800 k-points) on 4 vCPUs (AMD EPYC), summing to 5.3 min.", "r²SCAN single point, 4 runs (spin-polarised): from 40 s (6 atoms, 2,500 k-points) to 76 s (12 atoms, 200 k-points, cell with vacuum) on 16 vCPUs (AMD EPYC), summing to 4.1 min.", "Together these used 3.3 vCPU-hours.", "These runs were for 4 cuts of its faces together."]}}